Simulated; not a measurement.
{"material": "amorphous SiO₂/largely crystalline HfO₂ with an oxide layer of 50% Na and 50% Zr", "family": "dipole layers between amorphous silica and largely crystalline hafnia", "design": {"dopant": "Zr", "codopant": "Na", "share": 50}, "added_cations_1e14_per_cm2": {"Na": 3.63, "Zr": 3.63}, "method": "Learned potentials made this structure. NEP89 quenched the two films, and PET-MAD relaxed them, and then, with every mass set to 25 u, melted the middle of the stack at 5000 K, held it at 3200 K for 4.5 ps, cooled it to 1400 K in 9 ps and then to 100 K, and relaxed it. r²SCAN at 500 eV (PAW, Γ point, dipole correction) then relaxed it for up to 12 steps, towards 0.12 eV/Å. Atoms tagged 0 stayed where the potentials put them, and those tagged 2 moved as one body. The undoped stacks' and crystalline oxides' values were calculated beforehand in the DFT code, with the same PAW files. A threshold shift is the vacuum step of a blank, which is the same stack with a layer of HfO₂, less this stack's.", "check_against_measurements": "This method missed its check: for six elements, differences between mean shifts were 0.32 V off, where 0.25 was allowed and predicting no change gives 0.44. That supports a large change's direction, and not its size. The other quantities are unchecked. No measured shift was compared for Na. No measured shift was compared for Zr.", "limits": "There is no silicon channel, gate metal or fixed charge, and the layer was put at the interface by hand. The potentials have no explicit long-range electrostatics. PET-MAD's energies favour large dipoles more than r²SCAN's do, so it probably exaggerates differences between layers. The slab's free faces can set its gap. The melt's height is fixed by an assumed volume for each oxide, which the added thickness mostly repeats.", "note": "This is one small glass. Its step scatters from glass to glass by 0.6 to 1.2 V, depending on the layer, so only the mean of many is a prediction. A state's shares are as the DFT code divides it among the atoms, and another division would give other shares.", "zero_of_the_shifts": "The blank only adds HfO₂ to HfO₂, which should shift nothing, yet its vacuum step lies 0.26 ± 0.05 V from that of the stack with no layer, for an unknown cause. So the zero of these shifts is unsure by about that much, and those from the blank were mostly more negative than the measured ones.", "threshold_shift_of_all_cells_V": {"mean": -0.966, "standard_error": 0.083, "cells": 127, "mean_from_the_stack_with_no_layer": -0.701}, "r2SCAN": {"vacuum_step_hafnia_less_silica_eV": 0.155, "slab_gap_eV": 4.147, "highest_filled_state_shares": {"O": 0.96, "Si": 0.0, "Hf": 0.04, "Na": 0.0, "Zr": 0.0}, "lowest_empty_state_shares": {"O": 0.67, "Si": 0.21, "Hf": 0.03, "Na": 0.07, "Zr": 0.02}, "threshold_shift_V": -1.984, "largest_force_left_eV_per_angstrom": 0.105, "dopants": {"Na": {"effective_coordination_number": 4.33, "oxygen_bond_angstrom": 2.471, "share_of_its_oxygens_on_Si": 0.65, "share_of_its_oxygens_on_Hf": 0.6}, "Zr": {"effective_coordination_number": 4.99, "oxygen_bond_angstrom": 2.063, "share_of_its_oxygens_on_Si": 0.47, "share_of_its_oxygens_on_Hf": 0.58}}, "Si_O_Si_bridges": 40, "oxygens_on_one_Si": 16, "O_O_bonds": 0}, "structure_from_the_learned_potentials": {"cell_angstrom": [10.5, 10.5, 29.0], "elements": "O O Si O O Si O O O O Si Si O Si O O Si Si Si O Si O O O Si Si O O O O Si Si O O O O Si O O O O O Si O Si Si O Si O O O O Si O O O O O O O O Si O Si Si Si O O Si O O O O O Hf O O O O O O Hf Hf Hf Hf O Hf Hf O O O O O O O Hf O Hf O O O O O O Hf O Hf Hf O O Hf O Hf O O O O O Hf Hf Hf O O Hf O O O Hf O O O Hf Hf O O Hf O O O O Hf Hf O O O O O Na O O O Zr O O Na Zr Zr Zr O Na Na O", "tags": "100111001101111001110010100101000110100000010100001100010110011111110101211221212111122111112222212112211222112221221111111122221112212212112222111111111111111111", "positions_angstrom": [[9.716, 5.17, 11.635], [4.109, 6.675, 7.564], [1.584, 4.051, 8.087], [9.019, 8.908, 12.244], [7.135, 5.229, 11.233], [0.238, 5.487, 12.869], [2.352, 7.379, 5.811], [8.678, 5.124, 7.704], [3.866, 2.006, 10.298], [8.72, 3.615, 9.78], [1.629, 8.667, 6.531], [8.423, 4.263, 11.23], [0.976, 9.692, 12.914], [1.905, 8.865, 9.764], [3.925, 7.914, 17.934], [1.655, 8.47, 8.157], [7.398, 9.168, 8.62], [6.422, 6.006, 17.064], [8.423, 10.197, 11.383], [6.18, 2.353, 13.603], [3.836, 0.393, 6.389], [2.869, 3.189, 7.619], [9.251, 4.054, 17.973], [0.127, 3.354, 7.923], [4.574, 8.586, 11.123], [7.943, 5.652, 6.34], [7.91, 9.407, 5.52], [2.257, 10.432, 9.799], [6.96, 10.434, 7.7], [0.539, 8.398, 10.56], [5.672, 6.67, 7.984], [6.789, 10.482, 6.079], [5.194, 10.15, 5.839], [4.809, 9.934, 10.209], [8.735, 5.935, 19.901], [5.534, 3.272, 6.745], [0.114, 8.548, 12.18], [0.074, 8.82, 6.043], [6.182, 8.06, 8.679], [6.534, 6.389, 6.652], [7.602, 4.289, 5.468], [2.514, 9.981, 6.137], [3.943, 3.288, 6.39], [9.64, 0.69, 11.147], [9.007, 8.393, 6.246], [5.025, 9.714, 14.152], [3.984, 0.674, 7.994], [2.973, 6.073, 6.558], [8.116, 2.613, 7.371], [3.692, 1.853, 5.635], [1.653, 4.694, 12.736], [1.802, 4.355, 9.661], [9.042, 3.619, 8.218], [3.614, 4.779, 5.735], [7.008, 1.477, 5.435], [5.453, 7.213, 10.975], [8.846, 6.849, 5.693], [0.334, 7.114, 12.931], [8.254, 3.081, 12.286], [8.65, 8.45, 7.844], [5.913, 5.393, 8.952], [3.77, 0.57, 9.605], [7.138, 0.557, 11.916], [7.529, 1.77, 12.933], [4.836, 2.15, 14.526], [5.675, 5.622, 10.612], [3.083, 8.091, 10.588], [4.5, 4.772, 11.289], [7.038, 2.917, 6.205], [7.86, 9.471, 10.07], [1.665, 5.462, 7.309], [4.222, 0.664, 14.191], [0.433, 5.971, 23.559], [1.617, 6.02, 18.984], [2.738, 4.408, 19.415], [8.073, 7.712, 21.55], [5.353, 0.717, 21.745], [1.514, 2.66, 19.488], [8.118, 2.46, 23.505], [4.264, 0.671, 17.998], [0.428, 2.471, 23.564], [2.717, 0.724, 19.345], [2.668, 7.619, 19.483], [9.108, 4.192, 15.986], [3.237, 7.317, 16.125], [0.426, 9.474, 23.565], [6.825, 4.212, 23.132], [8.214, 7.805, 19.344], [9.319, 9.538, 19.868], [3.692, 3.252, 14.142], [6.759, 2.337, 19.2], [7.762, 5.688, 16.128], [8.073, 4.21, 21.547], [8.117, 9.457, 23.51], [5.352, 4.217, 21.742], [1.575, 7.722, 23.136], [0.103, 0.719, 21.748], [1.804, 3.877, 14.799], [2.823, 7.728, 21.549], [1.114, 2.002, 14.408], [6.916, 0.06, 17.52], [8.073, 0.709, 21.552], [5.352, 7.72, 21.744], [1.422, 0.829, 17.682], [5.087, 2.651, 18.0], [0.1, 7.722, 21.749], [4.237, 2.467, 22.031], [6.824, 7.712, 23.135], [9.35, 0.792, 17.868], [5.119, 6.217, 16.142], [1.573, 0.722, 23.139], [8.122, 5.956, 23.505], [9.488, 2.466, 22.034], [9.243, 2.417, 19.894], [5.676, 2.465, 23.559], [2.869, 9.473, 23.51], [10.238, 4.932, 14.332], [5.313, 2.326, 16.043], [7.929, 4.079, 19.438], [0.192, 9.472, 17.71], [0.121, 2.402, 18.135], [1.55, 8.398, 16.57], [1.471, 2.181, 11.691], [7.955, 0.624, 19.371], [2.824, 4.22, 21.546], [2.874, 5.972, 23.5], [2.871, 2.475, 23.508], [9.49, 5.966, 22.033], [0.632, 3.591, 16.48], [9.682, 9.798, 15.838], [4.102, 8.763, 15.099], [9.486, 9.469, 22.036], [6.822, 0.712, 23.136], [4.044, 9.518, 19.934], [5.68, 5.965, 23.556], [4.241, 5.968, 22.028], [9.504, 7.888, 17.866], [0.102, 4.216, 21.748], [3.981, 5.974, 19.986], [1.57, 9.354, 19.302], [1.578, 4.219, 23.134], [4.236, 9.469, 22.035], [5.675, 9.465, 23.563], [2.823, 0.726, 21.553], [6.658, 7.382, 17.998], [4.809, 9.039, 12.659], [6.521, 9.973, 14.711], [9.886, 7.519, 15.514], [4.032, 2.464, 19.877], [3.598, 3.922, 17.723], [8.75, 1.111, 13.791], [8.104, 0.427, 15.82], [2.5, 5.738, 15.202], [6.388, 4.681, 18.109], [4.714, 5.322, 13.977], [5.377, 9.373, 18.327], [0.309, 1.117, 12.825], [2.796, 3.503, 11.15], [6.772, 9.397, 19.738], [10.142, 6.785, 9.055], [2.176, 0.035, 15.388], [8.288, 2.488, 15.897]]}, "structure_after_r2SCAN": {"cell_angstrom": [10.5, 10.5, 29.0], "elements": "O O Si O O Si O O O O Si Si O Si O O Si Si Si O Si O O O Si Si O O O O Si Si O O O O Si O O O O O Si O Si Si O Si O O O O Si O O O O O O O O Si O Si Si Si O O Si O O O O O Hf O O O O O O Hf Hf Hf Hf O Hf Hf O O O O O O O Hf O Hf O O O O O O Hf O Hf Hf O O Hf O Hf O O O O O Hf Hf Hf O O Hf O O O Hf O O O Hf Hf O O Hf O O O O Hf Hf O O O O O Na O O O Zr O O Na Zr Zr Zr O Na Na O", "tags": "100111001101111001110010100101000110100000010100001100010110011111110101211221212111122111112222212112211222112221221111111122221112212212112222111111111111111111", "positions_angstrom": [[9.75, 5.26, 11.516], [4.109, 6.675, 7.564], [1.584, 4.051, 8.087], [9.046, 8.952, 12.241], [7.167, 5.254, 11.213], [0.262, 5.521, 12.786], [2.352, 7.379, 5.811], [8.678, 5.124, 7.704], [3.887, 1.992, 10.298], [8.709, 3.608, 9.771], [1.629, 8.667, 6.531], [8.463, 4.305, 11.202], [1.046, 9.708, 12.852], [1.899, 8.86, 9.747], [3.827, 7.838, 17.76], [1.655, 8.47, 8.157], [7.398, 9.168, 8.62], [6.336, 6.009, 16.842], [8.48, 10.229, 11.331], [6.194, 2.432, 13.419], [3.836, 0.393, 6.389], [2.869, 3.189, 7.619], [9.139, 4.048, 17.802], [0.127, 3.354, 7.923], [4.56, 8.555, 11.079], [7.943, 5.652, 6.34], [7.91, 9.407, 5.52], [2.263, 10.423, 9.801], [6.96, 10.434, 7.7], [0.532, 8.402, 10.538], [5.672, 6.67, 7.984], [6.789, 10.482, 6.079], [5.194, 10.15, 5.839], [4.81, 9.915, 10.19], [8.596, 5.913, 19.68], [5.534, 3.272, 6.745], [0.138, 8.583, 12.161], [0.074, 8.82, 6.043], [6.182, 8.06, 8.679], [6.534, 6.389, 6.652], [7.602, 4.289, 5.468], [2.514, 9.981, 6.137], [3.943, 3.288, 6.39], [9.73, 0.667, 11.07], [9.007, 8.393, 6.246], [5.014, 9.77, 14.037], [3.984, 0.674, 7.994], [2.973, 6.073, 6.558], [8.116, 2.613, 7.371], [3.692, 1.853, 5.635], [1.658, 4.722, 12.65], [1.83, 4.344, 9.656], [9.042, 3.619, 8.218], [3.614, 4.779, 5.735], [7.008, 1.477, 5.435], [5.455, 7.198, 10.94], [8.846, 6.849, 5.693], [0.355, 7.143, 12.896], [8.361, 3.147, 12.286], [8.65, 8.45, 7.844], [5.913, 5.393, 8.952], [3.773, 0.56, 9.606], [7.2, 0.651, 11.771], [7.572, 1.823, 12.839], [4.825, 2.197, 14.296], [5.694, 5.613, 10.605], [3.079, 8.057, 10.537], [4.542, 4.756, 11.294], [7.038, 2.917, 6.205], [7.888, 9.425, 10.068], [1.665, 5.462, 7.309], [4.228, 0.72, 13.926], [0.298, 5.94, 23.341], [1.492, 5.965, 18.783], [2.626, 4.364, 19.189], [7.938, 7.681, 21.333], [5.217, 0.686, 21.528], [1.386, 2.643, 19.31], [7.982, 2.429, 23.287], [4.112, 0.635, 17.752], [0.292, 2.44, 23.346], [2.599, 0.679, 19.147], [2.539, 7.557, 19.278], [9.042, 4.221, 15.833], [3.174, 7.387, 15.931], [0.29, 9.442, 23.348], [6.69, 4.18, 22.914], [8.107, 7.78, 19.129], [9.202, 9.524, 19.635], [3.678, 3.293, 13.907], [6.632, 2.319, 18.974], [7.69, 5.714, 15.921], [7.938, 4.178, 21.329], [7.982, 9.426, 23.293], [5.217, 4.186, 21.524], [1.44, 7.691, 22.919], [-0.033, 0.688, 21.53], [1.804, 3.91, 14.751], [2.688, 7.697, 21.332], [1.194, 1.994, 14.357], [6.79, 0.053, 17.323], [7.938, 0.677, 21.334], [5.217, 7.689, 21.526], [1.289, 0.811, 17.519], [4.962, 2.585, 17.783], [-0.035, 7.69, 21.532], [4.102, 2.436, 21.814], [6.688, 7.681, 22.917], [9.218, 0.781, 17.647], [5.052, 6.246, 15.901], [1.438, 0.69, 22.922], [7.987, 5.925, 23.288], [9.353, 2.435, 21.816], [9.108, 2.385, 19.678], [5.541, 2.434, 23.341], [2.733, 9.442, 23.292], [10.211, 4.93, 14.202], [5.257, 2.312, 15.827], [7.788, 4.064, 19.231], [0.075, 9.455, 17.528], [-0.006, 2.393, 17.971], [1.486, 8.407, 16.406], [1.46, 2.201, 11.645], [7.824, 0.603, 19.167], [2.689, 4.188, 21.328], [2.738, 5.941, 23.283], [2.736, 2.444, 23.29], [9.355, 5.934, 21.815], [0.557, 3.614, 16.353], [9.602, 9.771, 15.647], [4.121, 8.934, 15.112], [9.351, 9.437, 21.819], [6.687, 0.681, 22.919], [3.931, 9.503, 19.709], [5.545, 5.934, 23.338], [4.105, 5.937, 21.81], [9.404, 7.853, 17.656], [-0.033, 4.185, 21.53], [3.862, 5.923, 19.76], [1.462, 9.308, 19.1], [1.443, 4.188, 22.917], [4.101, 9.438, 21.817], [5.54, 9.434, 23.345], [2.688, 0.695, 21.335], [6.562, 7.38, 17.776], [4.765, 8.966, 12.623], [6.525, 10.036, 14.51], [9.723, 7.517, 15.354], [3.916, 2.433, 19.647], [3.45, 3.835, 17.46], [8.777, 1.111, 13.675], [8.06, 0.44, 15.688], [2.46, 5.777, 15.043], [6.28, 4.691, 17.883], [4.714, 5.35, 13.809], [5.267, 9.333, 18.115], [0.342, 1.119, 12.811], [2.818, 3.49, 11.172], [6.648, 9.373, 19.529], [9.935, 6.785, 9.288], [2.32, 0.177, 15.472], [8.234, 2.52, 15.704]]}, "run_times": ["melt and quench of 2 cells with the learned potential PET-MAD, 64 runs (162 atoms): 2,088 to 6,656 s each on 4 vCPUs (AMD EPYC, Intel Xeon).", "r²SCAN relaxation, 127 runs (162 atoms): 109 to 982 s each on 16 vCPUs (AMD EPYC, Intel Xeon).", "HSE06 single point, 4 runs (162 atoms): 477 to 1,001 s each on 16 vCPUs (AMD EPYC, Intel Xeon)."]}